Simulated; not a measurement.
{"material": "V₃Pd on ZnO(10-10)", "family": "contacts to zinc oxide and gallium oxide", "design": {"semiconductor": "ZnO", "face": "(10-10)", "contact": "V3Pd"}, "name": "V₃Pd on ZnO(10-10)", "semiconductor": "ZnO", "semiconductor_face": "(10-10)", "contact": "V3Pd", "contact_structure": "relaxed from COD 1523039", "contact_space_group": "Pm-3n", "spin": "none, so any magnetic order is left out", "terminating_element": null, "segregated_element": null, "method": "Periodic cells of alternating semiconductor and contact, each with two interfaces and its own orientation of the contact, which takes the strain. The learned potential PET-MAD chose each cell's endings and arrangement. Our DFT code then relaxed all but the semiconductor's middle in r²SCAN (PAW, 480 eV). A barrier joins r²SCAN's Fermi level to the bulk's HSE06 band edges through the electrostatic potential in that middle, with spin–orbit coupling in the valence edge. It and the interface energy are means of the cell's two interfaces. The interface energy is against the bulk semiconductor and the strained contact, whose strain energy is the learned potential's, at the chemical potentials given, which are in the middle of any range that is left free, and against the pure element for any added atoms. That with no reservoir has each cell at the potentials that favour it least, of those that the two crystals allow. A relaxation has settled once its forces are under 0.12 eV/Å and the next step promises under 0.03 eV, or once they are under 0.35 eV/Å and two steps have gained under 0.03 eV.", "check_against_measurements": {"summary": "This method failed its comparison with measurements on such contacts. Against published electron barriers of 28 contacts on ZnO and β-Ga₂O₃, it was 0.57 eV off (root mean square), and 0.28 eV too low on average. The difference between two contacts was 0.75 eV off, which is worse than the 0.25 eV of predicting none, as it makes barriers vary with the metal far more than measured ones do. Compounds and interface energies are unchecked. That comparison came before the search was made to favour stoichiometric faces, and a rerun of most of its cases was still worse than predicting none. The calculated gaps of ZnO and β-Ga₂O₃ are only 2.50 and 4.19 eV, against a measured 3.35 (as quoted in Allen's thesis, University of Canterbury, 2008) and 4.88 (as quoted by Mock et al., Physical Review B 96, 245205, 2017), so hole barriers are probably too low. So these values are this method's, and aren't known to be a real contact's.", "properties": {}}, "notes": ["with one cell, the barrier is that of the arrangement found, and another search could give a different one", "every interface is clean and at 0 K; the search lets the outer 3 to 4 Å of each crystal mix, which for a reactive metal can take up most or all of the contact, as that may be only 11 Å thick", "the search is short and can miss the lowest arrangement, and the barriers have no image lowering or band bending", "the k-mesh is shifted to leave out the zone's centre, so states at a band's very edge aren't sampled; a negative barrier means that the Fermi level lies in the band, and its size is rough", "VASP supplied the band edges' small steps from the k-mesh to the true extrema, and the spin–orbit shift", "in choosing the cells, any more or less O than a stoichiometric face has was priced at whichever end of the semiconductor's range of chemical potentials favours it least"], "caution": "Some of these results are doubtful; see the notes after them.", "electron_barrier_eV": -0.04, "hole_barrier_eV": 2.54, "hse06_band_gap_eV": 2.5, "interface_energy_J_per_m2": 1.14, "interface_energy_with_no_reservoir_J_per_m2": 1.15, "values_are": "means over the cells", "cells_without_a_result": 0, "barrier_standard_error_eV": 0.27, "barrier_standard_error_is": "from the 0.27 eV by which such a contact's cells usually scatter", "chemical_potentials_against_the_elements_eV": {"Zn": -1.64, "O": -1.64, "V": -0.09, "Pd": -0.28}, "cells": [{"contact_face": "(100)", "contact_strains_percent": [3.0, -4.2], "area_angstrom2": 67.7, "formula": "O72Pd18V53Zn72", "electron_barrier_eV": -0.04, "hole_barrier_eV": 2.54, "interface_energy_J_per_m2": 1.14, "rough_electron_barriers_at_the_semiconductors_upper_and_lower_faces_from_the_field_in_its_middle_eV": [0.13, -0.21], "k_mesh": [4, 4, 1], "largest_force_eV_per_angstrom": 0.064, "relaxation_settled": true, "thickest_mixed_layer_angstrom": 0.0, "contact_atoms": 71, "contact_atoms_over_3.6_angstrom_from_the_semiconductors": 44, "structure_from_the_learned_potential": {"lattice_angstrom": [[-6.478, 0.0, 0.0], [-3.239, -10.451, 0.0], [2.931, 0.443, 39.659]], "species": ["Pd", "V", "Pd", "V", "Pd", "V", "V", "V", "V", "V", "V", "V", "V", "Pd", "V", "V", "V", "V", "Pd", "V", "Pd", "O", "O", "Zn", "O", "Zn", "O", "Zn", "Zn", "Zn", "Zn", "O", "O", "Zn", "O", "O", "Zn", "O", "O", "O", "O", "Zn", "Zn", "Zn", "Zn", "Zn", "O", "O", "Zn", "Zn", "Zn", "O", "O", "O", "O", "O", "O", "Zn", "Zn", "Zn", "Zn", "Zn", "O", "Zn", "O", "Zn", "O", "Zn", "O", "Zn", "O", "Zn", "O", "Zn", "O", "Zn", "O", "Zn", "O", "Zn", "O", "Zn", "O", "Zn", "O", "Zn", "O", "Zn", "O", "Zn", "O", "Zn", "O", "Zn", "O", "Zn", "O", "Zn", "O", "Zn", "O", "Zn", "O", "Zn", "O", "Zn", "O", "Zn", "O", "Zn", "O", "Zn", "O", "Zn", "O", "Zn", "O", "Zn", "O", "Zn", "O", "Zn", "O", "Zn", "O", "Zn", "Zn", "Zn", "Zn", "O", "O", "O", "O", "O", "Zn", "O", "O", "Zn", "Zn", "O", "Zn", "Zn", "Zn", "O", "Zn", "O", "Zn", "O", "O", "O", "O", "O", "Zn", "Zn", "Zn", "Zn", "O", "Zn", "Zn", "Zn", "O", "O", "Zn", "O", "O", "V", "V", "V", "Pd", "Pd", "V", "Pd", "V", "V", "V", "V", "V", "V", "V", "V", "V", "V", "V", "V", "V", "Pd", "Pd", "Pd", "V", "V", "V", "Pd", "Pd", "Pd", "V", "V", "V", "V", "V", "V", "V", "V", "V", "V", "V", "V", "V", "V", "V", "Pd", "Pd", "Pd", "V", "V", "V"], "cartesian_positions_angstrom": [[-3.442, -4.02, -16.179], [-2.605, -8.374, -16.131], [-6.658, -7.474, -16.145], [-4.206, -6.556, -16.117], [-0.177, -0.495, -16.07], [-2.641, -1.387, -16.048], [-7.454, -3.121, -16.013], [-7.463, -10.067, -16.006], [-5.903, -4.895, -15.97], [-5.102, -9.239, -14.889], [-5.07, -2.27, -14.832], [-8.239, -5.76, -14.701], [-2.655, -3.068, -13.935], [-3.446, -7.559, -13.839], [-7.375, -8.517, -13.772], [-4.317, -4.878, -13.778], [-5.916, -6.599, -13.765], [-0.925, -1.27, -13.691], [-3.41, -0.597, -13.574], [-9.18, -10.054, -13.566], [-6.678, -3.832, -13.497], [-2.527, -4.855, -13.154], [-5.401, -5.421, -12.318], [-4.77, -2.432, -12.261], [-7.822, -9.617, -12.24], [-5.031, -8.465, -12.136], [-0.664, -0.301, -12.085], [-8.136, -6.846, -12.106], [-1.838, -2.511, -11.682], [-4.806, 0.017, -10.42], [-4.936, -5.505, -10.385], [-4.873, -1.989, -10.351], [-4.862, -7.506, -10.368], [-1.49, -0.105, -10.187], [-8.122, -7.086, -10.204], [-1.645, -2.07, -9.88], [-1.661, -5.194, -9.774], [-6.415, -9.908, -9.421], [-3.425, -4.664, -9.39], [-6.397, -4.651, -9.341], [-3.111, -9.876, -9.342], [-6.505, -7.935, -9.354], [-3.24, -7.921, -9.336], [-6.363, -2.663, -9.258], [-3.405, -2.667, -9.227], [-3.227, -0.033, -7.486], [-6.478, -7.253, -7.521], [-3.247, -7.241, -7.504], [-6.433, -0.036, -7.442], [-3.299, -5.278, -7.414], [-6.457, -5.285, -7.402], [-6.449, -2.015, -7.43], [-3.281, -2.013, -7.416], [-1.64, -4.622, -6.594], [-4.841, -9.858, -6.573], [-8.061, -9.826, -6.551], [-4.875, -4.615, -6.508], [-1.622, -2.625, -6.536], [-8.099, -7.854, -6.533], [-4.864, -7.885, -6.539], [-4.869, -2.637, -6.446], [-1.621, -5.215, -4.66], [-8.097, -7.196, -4.696], [-4.858, -5.248, -4.615], [-4.859, -7.221, -4.702], [-8.094, -10.432, -4.651], [-4.859, -1.958, -4.64], [-4.859, -10.453, -4.658], [-1.62, -1.986, -4.689], [-3.239, -7.831, -3.74], [-3.239, -9.811, -3.74], [-6.478, -7.831, -3.74], [-6.478, -9.811, -3.74], [-6.478, -2.605, -3.74], [-6.478, -4.585, -3.74], [-3.239, -2.605, -3.74], [-3.239, -4.585, -3.74], [-6.478, -5.218, -1.87], [-6.478, -7.198, -1.87], [-3.239, -5.218, -1.87], [-3.239, -7.198, -1.87], [-6.478, -10.444, -1.87], [-3.239, -1.973, -1.87], [-3.239, -10.444, -1.87], [-6.478, -1.973, -1.87], [-8.097, -7.831, -0.935], [-8.097, -9.811, -0.935], [-4.858, -7.831, -0.935], [-4.858, -9.811, -0.935], [-4.858, -2.605, -0.935], [-4.858, -4.585, -0.935], [-1.619, -2.605, -0.935], [-1.619, -4.585, -0.935], [-4.858, -5.218, 0.935], [-4.858, -7.198, 0.935], [-1.619, -5.218, 0.935], [-8.097, -7.198, 0.935], [-4.858, -10.444, 0.935], [-1.619, -1.973, 0.935], [-8.097, -10.444, 0.935], [-4.858, -1.973, 0.935], [-6.478, -7.831, 1.87], [-6.478, -9.811, 1.87], [-3.239, -7.831, 1.87], [-3.239, -9.811, 1.87], [-3.239, -2.605, 1.87], [-3.239, -4.585, 1.87], [-6.478, -2.605, 1.87], [-6.478, -4.585, 1.87], [-3.239, -5.218, 3.74], [-3.239, -7.198, 3.74], [-6.478, -5.218, 3.74], [-6.478, -7.198, 3.74], [-3.239, -10.444, 3.74], [-6.478, -1.973, 3.74], [-6.478, -10.444, 3.74], [-3.239, -1.973, 3.74], [-4.855, -7.83, 4.669], [-4.855, -9.808, 4.664], [-8.098, -7.811, 4.684], [-8.099, -9.79, 4.642], [-1.618, -2.613, 4.65], [-1.622, -4.595, 4.697], [-4.86, -2.618, 4.639], [-4.858, -4.595, 4.677], [-4.866, -0.015, 6.463], [-4.87, -5.245, 6.516], [-1.596, 0.0, 6.508], [-8.116, -5.228, 6.554], [-4.868, -1.993, 6.52], [-1.622, -1.986, 6.539], [-4.83, -7.22, 6.574], [-8.092, -7.206, 6.593], [-6.49, -9.802, 7.367], [-3.248, -2.669, 7.398], [-3.208, -9.81, 7.434], [-6.474, -4.61, 7.479], [-6.48, -2.63, 7.44], [-6.453, -7.832, 7.482], [-3.277, -4.647, 7.516], [-3.229, -7.832, 7.533], [-3.275, -0.065, 9.147], [-6.396, -0.026, 9.261], [-3.301, -2.047, 9.27], [-6.48, -5.234, 9.318], [-6.448, -2.013, 9.334], [-3.332, -5.241, 9.382], [-6.399, -7.208, 9.404], [-3.198, -7.226, 9.497], [-4.861, -9.773, 9.942], [-1.661, -4.499, 10.106], [-8.032, -9.852, 10.267], [-4.861, -2.741, 10.271], [-7.996, -7.866, 10.268], [-1.638, -2.451, 10.31], [-4.83, -7.864, 10.408], [-4.944, -4.695, 10.459], [-1.857, -0.175, 11.605], [-4.6, -0.753, 11.754], [-1.53, -4.745, 11.945], [-7.537, -7.344, 12.32], [-4.908, -8.221, 12.463], [-5.192, -4.988, 12.458], [-3.225, -10.235, 12.495], [-3.525, -3.582, 12.603], [-8.612, -8.747, 12.928], [-2.438, -2.108, 12.953], [-6.2, -7.889, 13.823], [-6.948, -3.548, 13.894], [-3.76, -6.926, 13.953], [-4.483, -9.55, 13.964], [-3.665, -0.007, 13.982], [-4.586, -2.637, 14.046], [-7.732, -6.212, 14.007], [-6.222, -0.925, 14.038], [-2.993, -4.506, 14.194], [-5.426, -5.307, 15.182], [-8.619, -8.754, 15.184], [-2.111, -1.866, 15.178], [-4.558, -7.944, 16.315], [-7.75, -4.446, 16.356], [-4.517, -0.948, 16.34], [-2.962, -6.168, 16.388], [-6.179, -2.676, 16.363], [-6.166, -9.621, 16.361], [-6.978, -7.062, 16.383], [-3.755, -3.546, 16.456], [-0.502, -0.074, 16.404], [-8.601, -8.793, 17.593], [-5.365, -5.304, 17.583], [-2.12, -1.807, 17.571], [-3.746, -7.056, 18.76], [-6.98, -3.548, 18.76], [-3.743, -0.079, 18.778], [-2.944, -4.436, 18.802], [-6.191, -0.956, 18.797], [-6.186, -7.938, 18.777], [-7.773, -6.166, 18.767], [-4.53, -2.665, 18.829], [-4.536, -9.65, 18.793], [-8.6, -8.788, 20.019], [-5.358, -5.293, 19.961], [-2.121, -1.818, 20.04], [-4.542, -7.917, 21.164], [-7.779, -4.452, 21.138], [-4.528, -0.952, 21.198], [-2.953, -6.153, 21.155], [-6.175, -2.67, 21.163], [-6.179, -9.643, 21.172], [-6.98, -7.035, 21.156], [-3.741, -3.566, 21.237], [-0.504, -0.066, 21.217], [-8.594, -8.78, 22.391], [-5.365, -5.297, 22.412], [-2.123, -1.823, 22.411]]}, "structure_relaxed_in_r2scan": {"lattice_angstrom": [[-6.478, 0.0, 0.0], [-3.239, -10.451, 0.0], [2.962, 0.422, 39.664]], "species": ["Pd", "V", "Pd", "V", "Pd", "V", "V", "V", "V", "V", "V", "V", "V", "Pd", "V", "V", "V", "V", "Pd", "V", "Pd", "O", "O", "Zn", "O", "Zn", "O", "Zn", "Zn", "Zn", "Zn", "O", "O", "Zn", "O", "O", "Zn", "O", "O", "O", "O", "Zn", "Zn", "Zn", "Zn", "Zn", "O", "O", "Zn", "Zn", "Zn", "O", "O", "O", "O", "O", "O", "Zn", "Zn", "Zn", "Zn", "Zn", "O", "Zn", "O", "Zn", "O", "Zn", "O", "Zn", "O", "Zn", "O", "Zn", "O", "Zn", "O", "Zn", "O", "Zn", "O", "Zn", "O", "Zn", "O", "Zn", "O", "Zn", "O", "Zn", "O", "Zn", "O", "Zn", "O", "Zn", "O", "Zn", "O", "Zn", "O", "Zn", "O", "Zn", "O", "Zn", "O", "Zn", "O", "Zn", "O", "Zn", "O", "Zn", "O", "Zn", "O", "Zn", "O", "Zn", "O", "Zn", "O", "Zn", "O", "Zn", "Zn", "Zn", "Zn", "O", "O", "O", "O", "O", "Zn", "O", "O", "Zn", "Zn", "O", "Zn", "Zn", "Zn", "O", "Zn", "O", "Zn", "O", "O", "O", "O", "O", "Zn", "Zn", "Zn", "Zn", "O", "Zn", "Zn", "Zn", "O", "O", "Zn", "O", "O", "V", "V", "V", "Pd", "Pd", "V", "Pd", "V", "V", "V", "V", "V", "V", "V", "V", "V", "V", "V", "V", "V", "Pd", "Pd", "Pd", "V", "V", "V", "Pd", "Pd", "Pd", "V", "V", "V", "V", "V", "V", "V", "V", "V", "V", "V", "V", "V", "V", "V", "Pd", "Pd", "Pd", "V", "V", "V"], "cartesian_positions_angstrom": [[-3.471, -3.989, -16.189], [-2.624, -8.365, -16.163], [-6.684, -7.46, -16.132], [-4.228, -6.547, -16.146], [-0.218, -0.486, -16.032], [-2.69, -1.371, -16.0], [-7.489, -3.099, -15.972], [-7.495, -10.048, -16.004], [-5.932, -4.887, -15.977], [-5.124, -9.241, -14.88], [-5.088, -2.253, -14.864], [-8.24, -5.71, -14.715], [-2.663, -3.089, -13.907], [-3.457, -7.591, -13.882], [-7.365, -8.519, -13.776], [-4.335, -4.872, -13.851], [-5.946, -6.561, -13.78], [-0.981, -1.283, -13.628], [-3.444, -0.592, -13.549], [-9.185, -10.117, -13.551], [-6.631, -3.764, -13.383], [-2.592, -4.912, -13.169], [-5.398, -5.419, -12.325], [-4.747, -2.401, -12.256], [-7.834, -9.614, -12.23], [-5.078, -8.38, -12.139], [-0.624, -0.312, -12.066], [-8.12, -6.87, -12.12], [-1.743, -2.662, -11.62], [-4.795, 0.039, -10.425], [-4.931, -5.472, -10.416], [-4.868, -1.958, -10.334], [-4.856, -7.47, -10.355], [-1.472, -0.099, -10.222], [-8.119, -7.045, -10.198], [-1.634, -2.039, -9.847], [-1.646, -5.118, -9.918], [-6.392, -9.882, -9.429], [-3.412, -4.642, -9.4], [-6.387, -4.634, -9.333], [-3.102, -9.847, -9.336], [-6.504, -7.907, -9.374], [-3.231, -7.89, -9.352], [-6.347, -2.645, -9.256], [-3.397, -2.64, -9.238], [-3.22, -0.019, -7.514], [-6.474, -7.246, -7.512], [-3.246, -7.228, -7.491], [-6.427, -0.023, -7.461], [-3.294, -5.262, -7.457], [-6.455, -5.275, -7.431], [-6.44, -2.001, -7.409], [-3.282, -1.998, -7.404], [-1.639, -4.614, -6.593], [-4.836, -9.853, -6.568], [-8.052, -9.819, -6.548], [-4.868, -4.614, -6.507], [-1.62, -2.617, -6.548], [-8.097, -7.844, -6.545], [-4.86, -7.879, -6.55], [-4.862, -2.635, -6.446], [-1.621, -5.212, -4.682], [-8.096, -7.194, -4.685], [-4.857, -5.248, -4.633], [-4.859, -7.221, -4.691], [-8.093, -10.431, -4.669], [-4.859, -1.956, -4.624], [-4.859, -10.453, -4.674], [-1.62, -1.986, -4.679], [-3.239, -7.831, -3.74], [-3.239, -9.811, -3.74], [-6.478, -7.831, -3.74], [-6.478, -9.811, -3.74], [-6.478, -2.605, -3.74], [-6.478, -4.585, -3.74], [-3.239, -2.605, -3.74], [-3.239, -4.585, -3.74], [-6.478, -5.218, -1.87], [-6.478, -7.198, -1.87], [-3.239, -5.218, -1.87], [-3.239, -7.198, -1.87], [-6.478, -10.444, -1.87], [-3.239, -1.973, -1.87], [-3.239, -10.444, -1.87], [-6.478, -1.973, -1.87], [-8.097, -7.831, -0.935], [-8.097, -9.811, -0.935], [-4.858, -7.831, -0.935], [-4.858, -9.811, -0.935], [-4.858, -2.605, -0.935], [-4.858, -4.585, -0.935], [-1.619, -2.605, -0.935], [-1.619, -4.585, -0.935], [-4.858, -5.218, 0.935], [-4.858, -7.198, 0.935], [-1.619, -5.218, 0.935], [-8.097, -7.198, 0.935], [-4.858, -10.444, 0.935], [-1.619, -1.973, 0.935], [-8.097, -10.444, 0.935], [-4.858, -1.973, 0.935], [-6.478, -7.831, 1.87], [-6.478, -9.811, 1.87], [-3.239, -7.831, 1.87], [-3.239, -9.811, 1.87], [-3.239, -2.605, 1.87], [-3.239, -4.585, 1.87], [-6.478, -2.605, 1.87], [-6.478, -4.585, 1.87], [-3.239, -5.218, 3.74], [-3.239, -7.198, 3.74], [-6.478, -5.218, 3.74], [-6.478, -7.198, 3.74], [-3.239, -10.444, 3.74], [-6.478, -1.973, 3.74], [-6.478, -10.444, 3.74], [-3.239, -1.973, 3.74], [-4.855, -7.832, 4.685], [-4.855, -9.809, 4.657], [-8.098, -7.811, 4.702], [-8.098, -9.788, 4.629], [-1.618, -2.612, 4.663], [-1.622, -4.596, 4.691], [-4.86, -2.619, 4.647], [-4.858, -4.597, 4.667], [-4.86, -0.006, 6.47], [-4.866, -5.242, 6.526], [-1.592, 0.011, 6.525], [-8.117, -5.222, 6.57], [-4.871, -1.982, 6.498], [-1.622, -1.977, 6.526], [-4.825, -7.217, 6.572], [-8.089, -7.2, 6.593], [-6.488, -9.786, 7.362], [-3.253, -2.658, 7.407], [-3.2, -9.792, 7.426], [-6.47, -4.595, 7.463], [-6.478, -2.613, 7.453], [-6.448, -7.821, 7.507], [-3.277, -4.638, 7.512], [-3.225, -7.817, 7.566], [-3.271, -0.043, 9.166], [-6.383, -0.005, 9.277], [-3.316, -2.016, 9.238], [-6.475, -5.183, 9.332], [-6.457, -1.986, 9.315], [-3.339, -5.194, 9.42], [-6.388, -7.161, 9.399], [-3.188, -7.183, 9.502], [-4.849, -9.725, 9.921], [-1.656, -4.458, 10.107], [-8.027, -9.801, 10.269], [-4.874, -2.672, 10.337], [-7.977, -7.818, 10.287], [-1.654, -2.41, 10.305], [-4.824, -7.833, 10.427], [-4.953, -4.653, 10.473], [-1.839, -0.162, 11.591], [-4.552, -0.708, 11.779], [-1.542, -4.674, 11.962], [-7.508, -7.363, 12.322], [-4.899, -8.212, 12.452], [-5.241, -4.971, 12.49], [-3.215, -10.215, 12.503], [-3.487, -3.632, 12.601], [-8.633, -8.713, 12.925], [-2.504, -2.074, 12.952], [-6.185, -7.843, 13.825], [-6.974, -3.496, 13.92], [-3.741, -6.935, 13.967], [-4.488, -9.551, 14.0], [-3.674, 0.037, 14.019], [-4.55, -2.634, 14.066], [-7.725, -6.198, 13.998], [-6.266, -0.92, 14.021], [-3.006, -4.5, 14.196], [-5.47, -5.347, 15.171], [-8.629, -8.772, 15.205], [-2.145, -1.837, 15.203], [-4.544, -7.958, 16.325], [-7.74, -4.466, 16.343], [-4.533, -0.972, 16.338], [-2.968, -6.186, 16.369], [-6.16, -2.701, 16.357], [-6.166, -9.65, 16.388], [-6.991, -7.11, 16.385], [-3.755, -3.576, 16.462], [-0.505, -0.102, 16.428], [-8.619, -8.807, 17.609], [-5.378, -5.326, 17.614], [-2.129, -1.842, 17.594], [-3.747, -7.056, 18.776], [-6.971, -3.566, 18.774], [-3.748, -0.088, 18.801], [-2.94, -4.451, 18.804], [-6.193, -0.98, 18.808], [-6.179, -7.94, 18.776], [-7.767, -6.172, 18.747], [-4.524, -2.68, 18.83], [-4.536, -9.655, 18.807], [-8.6, -8.792, 20.012], [-5.354, -5.308, 19.978], [-2.117, -1.822, 20.028], [-4.529, -7.93, 21.183], [-7.771, -4.454, 21.149], [-4.53, -0.96, 21.24], [-2.94, -6.175, 21.169], [-6.179, -2.686, 21.174], [-6.18, -9.67, 21.21], [-6.973, -7.051, 21.134], [-3.733, -3.572, 21.227], [-0.495, -0.079, 21.222], [-8.58, -8.788, 22.371], [-5.357, -5.308, 22.412], [-2.122, -1.822, 22.381]]}}], "notes_on_the_results": {"notes": ["at electron barriers under 0.37 eV the Fermi level is inside r²SCAN's own conduction band, whose electrons may hold the barrier up"]}, "run_times": ["structure search with the learned potential PET-MAD (215 atoms): 889 s on 16 vCPUs (Intel Xeon).", "r²SCAN relaxation in our DFT code (215 atoms): 398 s on 16 vCPUs (AMD EPYC).", "r²SCAN single point in our DFT code (215 atoms): 1,516 s on 60 vCPUs (Intel Xeon)."]}